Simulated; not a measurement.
{"formula": "C10H32CoN6O16S2", "space_group": "P-1", "property": "magnetic ground state among collinear orders", "method": {"name": "r²SCAN+U+rVV10 (U = 2.3 eV on Co)", "program": "dft", "known_error": "On oxides and halides with a U in our tests, it told rightly whether a magnet has a net moment or is an antiferromagnet in 158 of 184, missed measured ordered moments by 0.3 μB on average, and gave an order to 10 of 11 that really have none. Its competing phases and elements may have used any of our builds. Put on one zero, their energies agreed within 0.13 meV per atom in nine of ten, but about one magnetic run in fifty ended in another state."}, "notes": ["The moments are spins alone, and a site's is that within a sphere whose radius is about 0.4 of its atom's shortest bond.", "In our tests on oxides, the gap in r²SCAN with a U missed measured ones by 0.5 eV on average, and was about as often too wide as too narrow."], "caution": "Some of these results are doubtful; see the notes after them.", "values": {"magnetic_order": "ferromagnetic", "kind_of_order_is_decided_in_this_method": false, "net_moment_μB_per_formula_unit": 3.0, "magnetisation_T": 0.06, "site_moments_μB": {"Co": 2.65}}, "structure": {"cell": {"a": 6.376, "b": 7.64, "c": 12.722, "alpha": 81.19, "beta": 80.66, "gamma": 73.54}, "sites": [["N", "2i", 0.1336, 0.6968, 0.5309], ["N", "2i", 0.1505, 0.4046, 0.3651], ["N", "2i", 0.2259, 0.2066, 0.5185], ["H", "2i", 0.0409, 0.6995, 0.1365], ["H", "2i", 0.0427, 0.4785, 0.3126], ["H", "2i", 0.1097, 0.7289, 0.8792], ["H", "2i", 0.1462, 0.2247, 0.0968], ["H", "2i", 0.1278, 0.9743, 0.3011], ["H", "2i", 0.2414, 0.6218, 0.5853], ["H", "2i", 0.258, 0.7618, 0.1342], ["H", "2i", 0.2514, 0.8978, 0.7331], ["H", "2i", 0.3083, 0.4163, 0.3544], ["H", "2i", 0.3466, 0.4063, -0.0099], ["H", "2i", 0.3853, 0.7846, 0.4347], ["H", "2i", 0.3962, 0.0694, 0.7061], ["H", "2i", 0.385, 0.0879, 0.8892], ["H", "2i", 0.4326, 0.3846, 0.0997], ["H", "2i", 0.4388, 0.8821, 0.9435], ["H", "2i", 0.453, 0.9013, 0.6176], ["Co", "1a", 0, 0, 0], ["C", "2i", 0.0704, 0.8957, 0.3725], ["C", "2i", 0.083, 0.3049, 0.4514], ["C", "2i", 0.1532, 0.1044, 0.6034], ["C", "2i", 0.2109, 0.7936, 0.4431], ["C", "2i", 0.3215, 0.9849, 0.6698], ["O", "2i", 0.0225, 0.168, 0.1139], ["O", "2i", 0.14, 0.3978, 0.7759], ["O", "2i", 0.1463, 0.7582, 0.0905], ["O", "2i", 0.3204, 0.996, 0.934], ["O", "2i", 0.3522, 0.5438, 0.8593], ["O", "2i", 0.3619, 0.3258, 0.0577], ["O", "2i", 0.4316, 0.5123, 0.6686], ["O", "2i", 0.481, 0.7562, 0.1998], ["S", "2i", 0.3609, 0.424, 0.7756]], "relaxed_in": "r²SCAN+U+rVV10 (U = 2.3 eV on Co)", "starting_structure": "a measured one from the Crystallography Open Database"}, "ground_state": {"method": "r²SCAN+U+rVV10", "program": "dft", "energy_above_hull_meV_per_atom": 99}, "notes_on_the_results": {"notes": ["The lowest orders that were compared lie within 1 meV per magnetic atom of each other, so in this method the crystal would order only below about 10 K, if at all, unless other pairs of spins couple more strongly.", "The magnetic order is undecided, since the lowest states are too close to rank with confidence. One of them has opposed spins and no net moment, and the values are for another.", "This is the lowest state found from nine collinear starts. With the full k-points, and relaxed only where that promised a gain, the best other state, in which the share of Co–Co pairs that are opposed is none at 6.38 Å, all at 7.64 Å and none at 12.72 Å, lies within 0.1 meV per Co of it.", "The electrons with a U may settle in several states, and this is the lowest that a search found in this cell."]}}